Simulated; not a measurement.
{"formula": "Ca2FeSn2", "space_group": "C2/m", "property": "Bader charges", "method": {"name": "r²SCAN, with Bader's analysis of the density", "program": "our DFT code", "known_error": "In our tests on over 100 crystals, our DFT code's and VASP's mean charges of an element differed by 0.01 e in the median, and by about 0.3 e at most, in perchlorates, where our DFT code's match a calculation with all the electrons."}, "notes": ["Sites are numbered by element in the order of the structure's list, and are given only where an element's atoms differ by 0.05 e or more.", "A Bader charge is not an oxidation state: in a salt it's usually smaller, and in an alloy it also counts how the atoms share the space.", "Our own script averages the atoms' charges, and gives any maximum of the density on a bond between two like atoms of a non-metal or metalloid to those atoms.", "Electrons between the atoms, as in an electride, count as an atom's unless the density has a maximum there.", "The values leave out spin–orbit coupling.", "The remaining notes are on the crystal's structure and ground state.", "r²SCAN puts the magnetic metals Cr, Fe and Co too low in energy beside many of their compounds, so one that has been made can seem unstable, most of all where that element is among its competing phases.", "A non-collinear magnetic order, of which none was calculated, may be lower.", "r²SCAN can give a metal moments that are too large, or that the real one lacks, and can choose the wrong order."], "caution": "The crystal's structure or ground state is in some doubt; see the notes after the results.", "structure": {"cell": {"a": 11.369, "b": 4.691, "c": 11.091, "beta": 118.74}, "sites": [["Ca", "4i", 0.002, 0, 0.3333], ["Ca", "4i", 0.1825, 0, 0.1037], ["Fe", "4i", 0.2795, 0, 0.6387], ["Sn", "4i", 0.345, 0, 0.4299], ["Sn", "4i", 0.4851, 0, 0.1257]], "relaxed_in": "r²SCAN", "starting_structure": "a guess, made by putting other elements into a known structure and scaling its cell"}, "values": {"mean_charges_e": {"Ca": 1.36, "Fe": -0.15, "Sn": -1.29}, "charges_of_unlike_sites_e": {"Sn1": -1.03, "Sn2": -1.55}, "mean_basin_volumes_Å3": {"Ca": 15.5, "Fe": 20.7, "Sn": 39.0}}, "ground_state": {"method": "r²SCAN", "program": "our DFT code", "energy_above_hull_meV_per_atom": 149, "magnetic_order": "antiferromagnetic"}, "notes_on_the_results": {"notes": ["The remaining notes are on the crystal's structure and ground state.", "In its magnetic order, a distortion strains the crystal by up to 0.3% and shifts atoms by up to 0.02 Å, which is averaged out in the structure that is given."]}, "run_times": {"this_property": ["Our DFT code, r²SCAN single point with Bader charges (20 atoms, 192 k-points, spin-polarised): 3.2 min on 16 vCPUs (AMD EPYC)."]}}